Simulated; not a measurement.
{"material": "amorphous SiO₂/largely crystalline HfO₂ with an oxide layer of 50% La and 50% Sr", "family": "dipole layers between amorphous silica and largely crystalline hafnia", "design": {"dopant": "La", "codopant": "Sr", "share": 50}, "added_cations_1e14_per_cm2": {"La": 3.63, "Sr": 3.63}, "method": "Learned potentials made this structure. NEP89 quenched the two films, and PET-MAD relaxed them, and then, with every mass set to 25 u, melted the middle of the stack at 5000 K, held it at 3200 K for 4.5 ps, cooled it to 1400 K in 9 ps and then to 100 K, and relaxed it. r²SCAN at 500 eV (PAW, Γ point, dipole correction) then relaxed it for up to 12 steps, towards 0.12 eV/Å. Atoms tagged 0 stayed where the potentials put them, and those tagged 2 moved as one body. The undoped stacks' and crystalline oxides' values were calculated beforehand in the DFT code, with the same PAW files. A threshold shift is the vacuum step of a blank, which is the same stack with a layer of HfO₂, less this stack's.", "check_against_measurements": "This method missed its check: for six elements, differences between mean shifts were 0.32 V off, where 0.25 was allowed and predicting no change gives 0.44. That supports a large change's direction, and not its size. The other quantities are unchecked. Measured with Sr alone, in other stacks: the most negative of five caps of unknown dose (Kirsch et al., Applied Physics Letters, 2008), whose shifts were 0.25 to 0.6 V in size (Sivasubramani et al., VLSI Symposium 2007).", "limits": "There is no silicon channel, gate metal or fixed charge, and the layer was put at the interface by hand. The potentials have no explicit long-range electrostatics. PET-MAD's energies favour large dipoles more than r²SCAN's do, so it probably exaggerates differences between layers. The slab's free faces can set its gap. The melt's height is fixed by an assumed volume for each oxide, which the added thickness mostly repeats.", "note": "This is one small glass. Its step scatters from glass to glass by 0.6 to 1.2 V, depending on the layer, so only the mean of many is a prediction. A state's shares are as the DFT code divides it among the atoms, and another division would give other shares.", "zero_of_the_shifts": "The blank only adds HfO₂ to HfO₂, which should shift nothing, yet its vacuum step lies 0.26 ± 0.05 V from that of the stack with no layer, for an unknown cause. So the zero of these shifts is unsure by about that much, and those from the blank were mostly more negative than the measured ones.", "threshold_shift_of_all_cells_V": {"mean": -0.976, "standard_error": 0.083, "cells": 127, "mean_from_the_stack_with_no_layer": -0.716}, "r2SCAN": {"vacuum_step_hafnia_less_silica_eV": -0.779, "slab_gap_eV": 4.015, "highest_filled_state_shares": {"O": 0.95, "Si": 0.03, "Hf": 0.0, "Sr": 0.01, "La": 0.01}, "lowest_empty_state_shares": {"O": 0.44, "Si": 0.01, "Hf": 0.51, "Sr": 0.01, "La": 0.03}, "threshold_shift_V": -0.186, "largest_force_left_eV_per_angstrom": 0.093, "dopants": {"La": {"effective_coordination_number": 6.24, "oxygen_bond_angstrom": 2.447, "share_of_its_oxygens_on_Si": 0.62, "share_of_its_oxygens_on_Hf": 0.5}, "Sr": {"effective_coordination_number": 4.58, "oxygen_bond_angstrom": 2.483, "share_of_its_oxygens_on_Si": 0.78, "share_of_its_oxygens_on_Hf": 0.39}}, "Si_O_Si_bridges": 38, "oxygens_on_one_Si": 20, "O_O_bonds": 0}, "HSE06_on_that_structure": {"vacuum_step_hafnia_less_silica_eV": -0.877, "slab_gap_eV": 5.091}, "structure_from_the_learned_potentials": {"cell_angstrom": [10.5, 10.5, 29.0], "elements": "O Si Si Si O O O Si O O O O O O O Si O O Si Si O O Si O O Si O O Si O Si O Si O Si O O O Si O O O O O Si Si O O O Si O O O O Si O O Si O O O O O Si O Si O Si Si Si O O O O Hf O O O Hf Hf O Hf O Hf Hf O O Hf O O O O Hf O O O O Hf Hf O O O Hf O O Hf O O O O Hf O Hf Hf O O Hf Hf Hf O O O O O O O O O Hf O O Hf Hf Hf Hf O O O O Hf O O O O O O Sr O O O O O O O La Sr O Sr Sr La La La", "tags": "000101011001010100111011011100010111100000010000100101010111101011000101121212111112222212121112122222221121222112121211212212111121221211222111111111111111111111", "positions_angstrom": [[7.743, 0.365, 5.458], [9.655, 6.299, 8.077], [7.18, 1.645, 6.333], [10.095, 7.427, 10.936], [1.966, 5.513, 5.66], [2.762, 3.785, 9.65], [10.245, 7.582, 7.292], [2.189, 9.001, 10.168], [1.607, 10.395, 10.798], [6.762, 8.245, 5.264], [7.498, 1.3, 7.911], [7.444, 2.194, 10.607], [8.402, 5.485, 7.426], [6.053, 4.171, 12.814], [0.429, 5.288, 7.998], [8.665, 1.918, 16.247], [3.124, 0.401, 6.684], [3.268, 7.054, 7.422], [8.95, 9.529, 12.853], [1.834, 3.574, 10.971], [3.356, 6.182, 11.934], [9.973, 4.476, 5.707], [4.348, 7.07, 11.099], [1.93, 7.368, 16.121], [5.882, 6.712, 7.251], [3.726, 2.839, 15.948], [5.794, 7.222, 11.816], [7.211, 10.112, 10.001], [1.796, 0.036, 7.554], [5.55, 1.588, 6.134], [4.544, 6.226, 8.009], [1.897, 10.007, 15.501], [3.195, 3.532, 8.101], [9.365, 6.729, 9.626], [10.008, 4.837, 12.077], [10.466, 4.029, 13.393], [5.949, 9.509, 18.312], [1.057, 1.199, 8.449], [6.973, 10.341, 8.46], [4.412, 6.795, 5.124], [4.245, 4.676, 7.627], [9.366, 8.758, 5.272], [4.045, 2.17, 8.21], [10.173, 6.506, 12.32], [7.913, 9.271, 5.853], [8.308, 4.665, 6.029], [7.144, 5.593, 5.225], [2.264, 9.379, 8.6], [0.697, 4.74, 10.953], [2.872, 6.86, 5.845], [5.365, 10.351, 8.102], [4.742, 6.341, 9.604], [7.734, 9.245, 7.501], [3.626, 8.516, 10.693], [6.051, 6.814, 5.639], [0.817, 2.28, 10.869], [7.751, 3.126, 6.003], [8.056, 0.783, 10.801], [7.946, 2.854, 15.157], [3.306, 8.977, 17.491], [3.514, 2.887, 17.614], [1.903, 3.441, 7.089], [8.463, 4.8, 11.68], [0.908, 4.65, 6.566], [2.518, 3.301, 12.389], [2.798, 8.734, 15.876], [0.64, 10.018, 6.583], [0.274, 8.526, 6.092], [4.538, 0.976, 7.252], [0.611, 0.95, 10.016], [1.712, 7.989, 5.454], [1.057, 7.883, 10.462], [7.68, 0.612, 16.47], [2.169, 5.866, 22.054], [10.038, 2.351, 19.732], [10.142, 2.371, 21.848], [10.118, 1.338, 15.865], [2.17, 9.367, 22.057], [4.698, 2.354, 19.712], [4.622, 5.907, 19.78], [3.519, 4.063, 19.975], [9.859, 5.91, 19.754], [0.755, 5.815, 18.25], [3.636, 9.365, 23.455], [6.3, 0.622, 22.353], [7.415, 2.374, 22.055], [4.887, 5.872, 21.871], [6.3, 7.62, 22.353], [0.83, 2.659, 18.206], [4.93, 0.619, 23.827], [3.47, 7.718, 19.813], [7.746, 4.122, 23.872], [7.257, 0.557, 18.5], [6.052, 4.152, 20.226], [0.816, 4.15, 20.245], [7.412, 9.372, 22.058], [6.637, 5.392, 15.141], [3.635, 2.365, 23.455], [8.892, 2.371, 23.436], [10.184, 7.621, 23.802], [7.744, 0.624, 23.87], [10.141, 5.87, 21.848], [3.634, 5.866, 23.453], [4.887, 9.371, 21.872], [0.806, 7.604, 20.16], [9.941, 9.374, 19.719], [2.487, 7.615, 23.871], [6.768, 7.81, 16.526], [2.488, 4.116, 23.871], [4.931, 7.617, 23.828], [1.056, 0.616, 22.336], [5.944, 5.743, 18.251], [1.957, 7.535, 18.37], [1.055, 4.116, 22.333], [3.572, 0.672, 19.393], [2.487, 0.615, 23.876], [6.141, 3.578, 14.59], [8.892, 5.87, 23.435], [2.042, 4.227, 18.599], [4.126, 8.439, 15.014], [10.186, 4.117, 23.804], [8.794, 7.634, 20.002], [10.183, 0.62, 23.803], [4.931, 4.119, 23.829], [6.004, 7.588, 20.14], [4.888, 2.372, 21.872], [8.754, 0.73, 19.81], [5.986, 0.653, 20.256], [4.59, 9.44, 19.743], [0.664, 9.172, 18.093], [2.17, 2.364, 22.057], [7.343, 4.157, 18.623], [1.055, 7.617, 22.333], [8.891, 9.37, 23.435], [7.305, 7.646, 18.445], [7.414, 5.871, 22.056], [3.304, 5.857, 18.114], [8.52, 9.316, 18.192], [7.745, 7.62, 23.87], [6.3, 4.121, 22.354], [10.14, 9.37, 21.848], [4.144, 4.31, 15.338], [0.735, 0.63, 20.143], [8.44, 5.871, 18.216], [6.157, 2.392, 18.32], [4.985, 1.941, 15.431], [2.252, 5.315, 13.696], [2.284, 2.36, 15.439], [8.785, 4.046, 19.983], [8.646, 2.588, 17.797], [8.04, 0.301, 12.37], [8.114, 8.691, 13.974], [10.307, 10.087, 13.496], [9.575, 0.548, 10.183], [4.93, 6.49, 16.214], [6.119, 9.845, 15.131], [9.13, 8.592, 11.507], [9.853, 9.246, 15.863], [6.412, 4.153, 10.506], [0.839, 1.76, 13.726], [7.384, 6.406, 13.111], [1.914, 0.732, 17.556]]}, "structure_after_r2SCAN": {"cell_angstrom": [10.5, 10.5, 29.0], "elements": "O Si Si Si O O O Si O O O O O O O Si O O Si Si O O Si O O Si O O Si O Si O Si O Si O O O Si O O O O O Si Si O O O Si O O O O Si O O Si O O O O O Si O Si O Si Si Si O O O O Hf O O O Hf Hf O Hf O Hf Hf O O Hf O O O O Hf O O O O Hf Hf O O O Hf O O Hf O O O O Hf O Hf Hf O O Hf Hf Hf O O O O O O O O O Hf O O Hf Hf Hf Hf O O O O Hf O O O O O O Sr O O O O O O O La Sr O Sr Sr La La La", "tags": "000101011001010100111011011100010111100000010000100101010111101011000101121212111112222212121112122222221121222112121211212212111121221211222111111111111111111111", "positions_angstrom": [[7.743, 0.365, 5.458], [9.655, 6.299, 8.077], [7.18, 1.645, 6.333], [10.156, 7.514, 10.873], [1.966, 5.513, 5.66], [2.806, 3.85, 9.632], [10.245, 7.582, 7.292], [2.203, 9.042, 10.166], [1.52, 10.391, 10.781], [6.762, 8.245, 5.264], [7.498, 1.3, 7.911], [7.207, 2.211, 10.606], [8.402, 5.485, 7.426], [6.119, 4.55, 12.818], [0.429, 5.288, 7.998], [8.701, 2.559, 16.106], [3.124, 0.401, 6.684], [3.268, 7.054, 7.422], [9.092, 9.707, 12.781], [1.88, 3.664, 10.942], [3.511, 6.399, 12.041], [9.973, 4.476, 5.707], [4.434, 7.229, 11.076], [1.924, 8.268, 16.021], [5.882, 6.712, 7.251], [3.715, 3.527, 15.903], [5.925, 7.476, 11.639], [7.252, 10.131, 9.997], [1.796, 0.036, 7.554], [5.55, 1.588, 6.134], [4.544, 6.226, 8.009], [2.004, 10.861, 15.351], [3.195, 3.532, 8.101], [9.376, 6.812, 9.602], [10.019, 4.915, 11.98], [10.502, 4.15, 13.299], [5.947, 10.27, 18.166], [1.057, 1.199, 8.449], [6.973, 10.341, 8.46], [4.412, 6.795, 5.124], [4.245, 4.676, 7.627], [9.366, 8.758, 5.272], [4.045, 2.17, 8.21], [10.171, 6.588, 12.246], [7.913, 9.271, 5.853], [8.308, 4.665, 6.029], [7.144, 5.593, 5.225], [2.264, 9.379, 8.6], [0.731, 4.814, 10.877], [2.872, 6.86, 5.845], [5.365, 10.351, 8.102], [4.711, 6.392, 9.604], [7.734, 9.245, 7.501], [3.668, 8.65, 10.678], [6.051, 6.814, 5.639], [0.938, 2.325, 10.873], [7.751, 3.126, 6.003], [7.99, 0.884, 10.781], [8.037, 3.546, 15.032], [3.318, 9.826, 17.403], [3.506, 3.607, 17.558], [1.903, 3.441, 7.089], [8.497, 4.865, 11.534], [0.908, 4.65, 6.566], [2.614, 3.48, 12.342], [2.877, 9.581, 15.779], [0.64, 10.018, 6.583], [0.274, 8.526, 6.092], [4.538, 0.976, 7.252], [0.6, 1.017, 10.02], [1.712, 7.989, 5.454], [1.152, 7.842, 10.422], [7.605, 1.339, 16.28], [2.123, 6.681, 21.869], [9.978, 3.141, 19.545], [10.096, 3.186, 21.662], [10.121, 1.861, 15.792], [2.124, 10.181, 21.872], [4.67, 3.158, 19.52], [4.604, 6.7, 19.598], [3.484, 4.877, 19.826], [9.833, 6.707, 19.564], [0.743, 6.625, 18.068], [3.59, 10.18, 23.269], [6.254, 1.437, 22.168], [7.37, 3.188, 21.87], [4.842, 6.686, 21.685], [6.254, 8.435, 22.168], [0.786, 3.486, 18.04], [4.885, 1.434, 23.642], [3.444, 8.503, 19.666], [7.7, 4.937, 23.686], [7.227, 1.332, 18.32], [6.029, 4.96, 20.028], [0.773, 4.974, 20.064], [7.367, 10.187, 21.873], [6.668, 5.997, 15.054], [3.59, 3.18, 23.27], [8.847, 3.185, 23.25], [10.139, 8.436, 23.617], [7.698, 1.438, 23.685], [10.095, 6.684, 21.662], [3.589, 6.68, 23.267], [4.842, 10.186, 21.686], [0.769, 8.396, 19.99], [9.892, 10.164, 19.548], [2.442, 8.43, 23.686], [6.752, 8.557, 16.355], [2.442, 4.93, 23.685], [4.885, 8.432, 23.643], [1.01, 1.43, 22.15], [5.934, 6.547, 18.071], [1.957, 8.33, 18.226], [1.01, 4.93, 22.148], [3.535, 1.468, 19.285], [2.441, 1.43, 23.69], [6.163, 4.139, 14.629], [8.847, 6.684, 23.25], [2.014, 5.027, 18.449], [4.19, 9.259, 14.916], [10.14, 4.932, 23.618], [8.755, 8.423, 19.831], [10.137, 1.435, 23.618], [4.885, 4.934, 23.644], [5.97, 8.379, 19.973], [4.843, 3.187, 21.687], [8.709, 1.505, 19.657], [5.956, 1.47, 20.062], [4.555, 10.235, 19.555], [0.65, 9.949, 17.953], [2.124, 3.179, 21.872], [7.32, 4.952, 18.423], [1.009, 8.431, 22.148], [8.846, 10.185, 23.25], [7.265, 8.433, 18.276], [7.369, 6.686, 21.871], [3.296, 6.648, 17.932], [8.506, 10.094, 18.01], [7.7, 8.435, 23.684], [6.254, 4.936, 22.168], [10.095, 10.185, 21.662], [4.185, 4.979, 15.308], [0.698, 1.439, 19.935], [8.438, 6.663, 18.026], [6.148, 3.201, 18.126], [4.926, 2.57, 15.395], [2.208, 5.473, 13.65], [2.244, 3.196, 15.368], [8.747, 4.838, 19.783], [8.651, 3.272, 17.64], [8.045, 0.398, 12.348], [8.305, 8.858, 13.913], [10.401, 10.37, 13.409], [9.526, 0.799, 10.176], [4.934, 7.214, 15.996], [6.309, 10.428, 14.797], [9.311, 8.774, 11.435], [9.928, 9.72, 15.794], [6.361, 4.265, 10.523], [1.023, 1.994, 13.708], [7.516, 6.672, 12.959], [1.85, 1.515, 17.507]]}, "run_times": ["melt and quench of 2 cells with the learned potential PET-MAD, 64 runs (162 atoms): 2,197 to 5,242 s each on 4 vCPUs (AMD EPYC, Intel Xeon).", "r²SCAN relaxation, 128 runs (162 atoms): 117 to 1,333 s each on 16 vCPUs (AMD EPYC, Intel Xeon).", "HSE06 single point, 4 runs (162 atoms): 443 to 691 s each on 16 vCPUs (AMD EPYC)."]}